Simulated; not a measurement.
{"formula": "Ag2B2SeS3", "space_group": "C2", "property": "Seebeck coefficient against doping and temperature", "of": {"carriers": "electrons"}, "method": {"name": "Boltzmann equation at a constant relaxation time, on HSE06's bands with spin–orbit coupling, as our own script fitted them to its levels and r²SCAN's", "program": "The DFT code and BoltzTraP2 26.3.1", "known_error": "In our only tests with gaps over 1 eV in r²SCAN, on three oxides and TiCoSb, whose gaps reach 2.2 eV, it fell short of all 14 measured coefficients, typically by a third."}, "notes": ["BoltzTraP2 interpolated the bands from 491 k-points that symmetry leaves distinct, and misses further points near the edges by about 2 meV.", "Each mass is that of one parabolic band with as many electrons and the same conductivity or Seebeck coefficient.", "The values without an axis are for grains of all orientations side by side. In so low a symmetry the axes are the conductivity's principal ones, which are found anew at each doping and temperature.", "While one sign of carrier conducts, the coefficient depends on how the relaxation time changes with energy, and not on its length. The second set of values has scattering in proportion to the density of states, which in doped crystals missed measurements by more, nearly always falling short, and sometimes had the wrong sign.", "Doping only moves the Fermi level in the static crystal's bands, which is crude at 10²¹ per cm³. Phonon drag and polarons are left out, and whether the crystal can be so doped or so heated isn't calculated.", "The remaining notes are on the crystal's structure and ground state.", "r²SCAN puts Cu's and Ag's filled d levels too high, so such a compound's gap is typically 0.6 to 1.1 eV too narrow, and can close."], "caution": "Some of these results are doubtful; see the notes after them.", "structure": {"cell": {"a": 10.075, "b": 5.472, "c": 5.699, "beta": 121.21}, "sites": [["Ag", "4c", 0.1391, 0, 0.8991], ["B", "4c", 0.1289, 0.463, 0.3893], ["Se", "2a", 0, 0.6348, 0], ["S", "2b", 0, 0.296, 0.5], ["S", "4c", 0.2593, 0.2235, 0.3529]], "relaxed_in": "r²SCAN", "starting_structure": "a guess, made by putting other elements into a known structure and scaling its cell"}, "values": {"net_doping_per_cm3": [1e+18, 1e+19, 1e+20, 1e+21], "seebeck_coefficient_microvolt_per_K": {"300 K": [-364, -178, -53, null], "600 K": [-457, -264, -105, null], "900 K": [-521, -325, -157, null]}, "seebeck_coefficient_with_scattering_by_density_of_states_microvolt_per_K": {"300 K": [-313, -135, -30, null], "600 K": [-403, -212, -58, null], "900 K": [-454, -259, -85, null]}, "seebeck_coefficient_by_axis_microvolt_per_K": {"best conducting": {"300 K": [-366, -180, -54, null], "600 K": [-460, -266, -106, null], "900 K": [-522, -326, -155, null]}, "second": {"300 K": [-364, -177, -52, null], "600 K": [-456, -262, -104, null], "900 K": [-521, -326, -160, null]}, "third": {"300 K": [-362, -176, -52, null], "600 K": [-455, -262, -103, null], "900 K": [-519, -324, -156, null]}}, "conductivity_over_relaxation_time_1e18_per_ohm_m_s": {"300 K": [0.076, 0.75, 6.9, null], "600 K": [0.072, 0.72, 6.7, null], "900 K": [0.069, 0.68, 6.4, null]}, "conductivity_over_relaxation_time_by_axis_1e18_per_ohm_m_s": {"best conducting": {"300 K": [0.096, 0.95, 9.0, null], "600 K": [0.093, 0.92, 8.8, null], "900 K": [0.089, 0.88, 8.3, null]}, "second": {"300 K": [0.069, 0.68, 6.1, null], "600 K": [0.065, 0.64, 5.9, null], "900 K": [0.061, 0.61, 5.6, null]}, "third": {"300 K": [0.063, 0.62, 5.6, null], "600 K": [0.06, 0.59, 5.4, null], "900 K": [0.056, 0.55, 5.1, null]}}, "fermi_level_above_the_conduction_band_bottom_eV": {"300 K": [-0.04, 0.03, 0.2, null], "600 K": [-0.14, -0.02, 0.19, null], "900 K": [-0.27, -0.08, 0.16, null]}, "conductivity_mass_in_electron_masses": {"300 K": [0.37, 0.38, 0.41, null], "600 K": [0.39, 0.39, 0.42, null], "900 K": [0.41, 0.41, 0.44, null]}, "seebeck_mass_in_electron_masses": {"300 K": [0.36, 0.37, 0.39, null], "600 K": [0.38, 0.38, 0.41, null], "900 K": [0.41, 0.42, 0.47, null]}, "highest_power_factor_over_relaxation_time_1e10_W_per_m_K2_s": {"300 K": 4.1, "600 K": 15, "900 K": 30}, "doping_at_that_power_factor_per_cm3": {"300 K": 6e+20, "600 K": 7e+20, "900 K": 8e+20}, "seebeck_coefficient_at_that_power_factor_microvolt_per_K": {"300 K": -35, "600 K": -66, "900 K": -91}, "with_a_coefficient_of_at_least_100_microvolt_per_K": {"highest_power_factor_over_relaxation_time_1e10_W_per_m_K2_s": {"300 K": 2.5, "600 K": 7.4, "900 K": 27}, "doping_at_that_power_factor_per_cm3": {"300 K": 2e+19, "600 K": 1e+20, "900 K": 5e+20}, "seebeck_coefficient_at_that_power_factor_microvolt_per_K": {"300 K": -128, "600 K": -101, "900 K": -100}}, "gap_of_these_bands_eV": 2.71}, "ground_state": {"method": "r²SCAN", "program": "dft", "energy_above_hull_meV_per_atom": 83, "magnetic_order": "none"}, "notes_on_the_results": {"notes": ["The bands are r²SCAN's, corrected by a fit to HSE06's own levels at 56 k-points. Near the edges the fit misses a point that is left out of it by about 3 meV, on average.", "The bands have a gap of 2.71 eV, against a gap of 2.14 eV in r²SCAN with spin–orbit coupling.", "Within 0.3 eV of their bottom, the conduction bands have minima at Γ (one valley).", "A null Seebeck coefficient at one doping is where the Fermi level would lie over 0.5 eV beyond the gap, which wasn't calculated.", "The highest power factor is sought among the dopings of 10¹⁷ to 10²¹ per cm³ that give the coefficient the carriers' own sign, and leave the Fermi level within 0.5 eV of the gap. At 300, 600 and 900 K it is still rising at one of those limits. At 300, 600 and 900 K its coefficient is under 100 μV/K in size, so the carriers' own conduction of heat would leave a poor thermoelectric."]}, "run_times": {"this_property": ["r²SCAN+SOC single point with band energies, 7 runs (8 atoms, 72 k-points): from 9 s (bands at 19 k-points) to 38 s (bands at 88 k-points) on 16 vCPUs (AMD EPYC), summing to 2.1 min.", "Gaussian-process model of a hybrid's correction to the bands, 3 runs: 2 to 3 s each on 4 vCPUs (AMD EPYC), summing to 7 s.", "HSE06+SOC single point with band energies, 2 runs (8 atoms, 36 k-points, light settings): 72 s (bands at 19 k-points) and 91 s (bands at 24 k-points) on 16 vCPUs (AMD EPYC).", "BoltzTraP2, band interpolation and Boltzmann transport (8 atoms, 10 bands, 491 irreducible k-points): 8 s on 4 vCPUs (Intel Xeon).", "BoltzTraP2, band interpolation and search for valleys (8 atoms, 10 bands, 491 irreducible k-points): 5 s on 4 vCPUs (Intel Xeon).", "Together these used 79 vCPU-minutes."]}}